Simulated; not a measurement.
{"formula": "Ti4PN2", "space_group": "Cmcm", "property": "Bader charges", "method": {"name": "r²SCAN, with Bader's analysis of the density", "program": "our DFT code", "known_error": "In our tests on over 100 crystals, our DFT code's and VASP's mean charges of an element differed by 0.01 e in the median, and by about 0.3 e at most, in perchlorates, where our DFT code's match a calculation with all the electrons."}, "notes": ["Sites are numbered by element in the order of the structure's list, and are given only where an element's atoms differ by 0.05 e or more.", "A Bader charge is not an oxidation state: in a salt it's usually smaller, and in an alloy it also counts how the atoms share the space.", "Our own script averages the atoms' charges, and gives any maximum of the density on a bond between two like atoms of a non-metal or metalloid to those atoms.", "Electrons between the atoms, as in an electride, count as an atom's unless the density has a maximum there."], "values": {"mean_charges_e": {"Ti": 1.42, "P": -1.89, "N": -1.89}, "charges_of_unlike_sites_e": {"Ti1": 1.57, "Ti2": 1.27, "Ti3": 1.42}, "mean_basin_volumes_Å3": {"Ti": 9.6, "P": 20.6, "N": 11.7}}, "structure": {"cell": {"a": 3.172, "b": 9.975, "c": 10.451}, "sites": [["Ti", "4a", 0, 0, 0], ["Ti", "4c", 0, 0.424, 0.25], ["Ti", "8f", 0, 0.2679, 0.609], ["P", "4c", 0, 0.1073, 0.25], ["N", "8f", 0, 0.3638, 0.0626]], "relaxed_in": "r²SCAN", "starting_structure": "a calculated one from the Alexandria database"}, "ground_state": {"method": "r²SCAN", "program": "our DFT code", "energy_above_hull_meV_per_atom": 61, "magnetic_order": "none"}, "run_times": {"this_property": ["Our DFT code, r²SCAN single point with Bader charges (14 atoms, 576 k-points): 17 s on 16 vCPUs (AMD EPYC)."]}}